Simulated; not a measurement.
{"formula": "Na4H3Cl", "space_group": "R-3m", "property": "electric field gradients and quadrupole couplings", "method": {"name": "r²SCAN", "program": "dft", "known_error": "In our tests on 74 crystals, 83 quadrupole couplings of various elements lay typically 10% from the measured ones, and within 25% four times in five, though small ones can be far off."}, "notes": ["The gradients are for atoms at rest. Vzz is the tensor's principal value of largest size. A coupling is the size of eQVzz/h, for the isotope's tabulated quadrupole moment Q (Stone, IAEA, INDC(NDS)-0833, 2021). A site's number counts its element's sites in the structure's order.", "Our tests had no ²H.", "The remaining notes are on the crystal's structure and ground state.", "The gap in r²SCAN is typically 20 to 30% too narrow, by our tests."], "values": {"sites": {"Na1": {"Vzz_1e21_V_per_m2": -0.22, "asymmetry": 0.0, "isotope": "23Na", "quadrupole_coupling_size_MHz": 0.544, "highest_NQR_line_MHz": 0.272}, "Na2": {"Vzz_1e21_V_per_m2": 0.26, "asymmetry": 0.0, "isotope": "23Na", "quadrupole_coupling_size_MHz": 0.658, "highest_NQR_line_MHz": 0.329}, "H1": {"Vzz_1e21_V_per_m2": -0.02, "asymmetry": 0.0, "isotope": "2H", "quadrupole_coupling_size_MHz": 0.0014, "highest_NQR_line_MHz": 0.0011}, "H2": {"Vzz_1e21_V_per_m2": -0.017, "asymmetry": 0.0, "isotope": "2H", "quadrupole_coupling_size_MHz": 0.0012, "highest_NQR_line_MHz": 0.0009}, "Cl": {"Vzz_1e21_V_per_m2": 4.28, "asymmetry": 0.0, "Vzz_axis": "along c", "isotope": "35Cl", "quadrupole_coupling_size_MHz": 8.46, "highest_NQR_line_MHz": 4.23}}}, "structure": {"cell": {"a": 3.584, "c": 35.021}, "sites": [["Na", "6c", 0, 0, 0.1168], ["Na", "6c", 0, 0, 0.3721], ["H", "3a", 0, 0, 0], ["H", "6c", 0, 0, 0.2557], ["Cl", "3b", 0, 0, 0.5]], "relaxed_in": "r²SCAN", "starting_structure": "a calculated one from the Alexandria database"}, "ground_state": {"method": "r²SCAN", "program": "dft", "energy_above_hull_meV_per_atom": 33, "magnetic_order": "none"}, "notes_on_the_results": {"notes": ["By Löwdin's projections, Cl's p orbital along the axis of Vzz holds 1.91 electrons, and the two across it 1.94 each on average. These counts move charge from anions to cations, so they compare only between sites with like neighbours, and to about 0.03 electron. In our tests an imbalance of under 0.2 electron followed the gradient poorly."]}, "run_times": {"this_property": ["r²SCAN single point with electric field gradients (8 atoms, 432 k-points): 6 s on 4 vCPUs (Intel Xeon).", "r²SCAN single point (8 atoms, 432 k-points): 6 s on 4 vCPUs (Intel Xeon).", "Together these used 48 vCPU-seconds."]}}